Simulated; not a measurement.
{"formula": "BaSbO2F", "space_group": "Cmcm", "property": "band gap", "method": {"name": "HSE06, without phonons or spin–orbit coupling, but for the values that name the coupling", "program": "dft", "known_error": "In our tests on 31 oxides and halides of Zn, Cd, Ga, In, Ge, Sn or Sb, HSE06's gap was nearly always narrower than the measured one, by 0.55 eV on average."}, "notes": ["The change that spin–orbit coupling makes to the gap is from HSE06 made self-consistent with it.", "Coordinates of k are in the reciprocal axes of the conventional cell."], "values": {"band_gap_eV": 4.0, "gap_type": "direct", "valence_top_at": "zone-boundary point k = (0.5, 0.5, 0)", "conduction_bottom_at": "zone-boundary point k = (0.5, 0.5, 0)", "least_direct_gap_eV": 4.0, "band_gap_with_spin_orbit_eV": 3.99, "least_direct_gap_with_spin_orbit_eV": 3.99}, "structure": {"cell": {"a": 5.56, "b": 12.583, "c": 5.328}, "sites": [["Ba", "4c", 0, 0.1456, 0.25], ["Sb", "4c", 0, 0.4282, 0.25], ["O", "8e", 0.2735, 0, 0], ["F", "4c", 0, 0.7573, 0.25]], "relaxed_in": "r²SCAN", "starting_structure": "a calculated one from the Open Quantum Materials Database"}, "ground_state": {"method": "r²SCAN", "program": "dft", "energy_above_hull_meV_per_atom": 86, "band_gap_eV": 3.3, "band_gap_with_spin_orbit_eV": 3.29, "magnetic_order": "none"}, "notes_on_the_results": {"notes": ["The conduction bands are as low at a point near k = (0.47, 0, 0), to within 0.01 eV."]}, "run_times": {"this_property": ["HSE06 single point with band energies, 2 runs (10 atoms, bands at 2 k-points): 9 s (24 k-points) and 12 s (36 k-points) on 16 vCPUs (AMD EPYC).", "HSE06+SOC single point with band energies (10 atoms, 24 k-points, bands at 2 k-points): 40 s on 16 vCPUs (AMD EPYC).", "Together these used 16 vCPU-minutes."]}}